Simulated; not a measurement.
{"formula": "BaAu2Si2", "space_group": "I4/mmm", "property": "relaxed structure and formation energy", "method": {"name": "r²SCAN", "program": "our DFT code", "known_error": "On alloys and other crystals with few anions or none in our tests, it missed measured formation enthalpies by 0.05 eV per atom and volumes by 1.5% on average. Its competing phases and elements may have used any of our builds. Put on one zero, their energies agreed within 0.13 meV per atom in nine of ten, but about one magnetic run in fifty ended in another state."}, "notes": ["A learned potential took the relaxation's first steps, and DFT finished it. No distortion of lower symmetry was looked for, except any that an order of spins or orbitals brings, so the crystal may be unstable against one.", "The values with spin–orbit coupling rest on a further run, with no atom moved. All the others leave it out. In our tests on six compounds, our DFT code and VASP differed by 0.01 eV per atom on average in the coupling's effect on the formation energy.", "The hull is built from a list of measured and predicted phases of these elements, in the same method. Most of those were relaxed by a learned potential and then loosely by DFT, which in a few left the potential's cell as it was.", "In our tests the cohesive energies of 22 transition metals missed by 0.4 eV per atom on average, and a compound carries its elements' errors in proportion.", "The states at the Fermi level are averaged over about 0.1 eV.", "The formation energy is relative to bcc Ba, fcc Au and diamond Si."], "values": {"formation_energy_eV_per_atom": -0.471, "energy_above_hull_meV_per_atom": 59, "cohesive_energy_eV_per_atom": 4.11, "band_gap_eV": 0.0, "states_at_fermi_level_per_eV_per_atom": 0.36, "unenhanced_sommerfeld_coefficient_mJ_per_K2_per_mol_of_atoms": 0.85, "density_g_per_cm3": 9.16, "volume_Å3_per_atom": 21.3, "magnetic_order": "none", "formation_energy_with_spin_orbit_eV_per_atom": -0.482, "band_gap_with_spin_orbit_eV": 0.0, "states_at_fermi_level_with_spin_orbit_per_eV_per_atom": 0.37, "dimensions_of_bonding": 3, "is_polar": false, "nearest_neighbours_Å": {"Si–Si": 2.47, "Au–Si": 2.64, "Ba–Au": 3.42}, "neighbours": {"Ba": "8 Au at 3.42 Å and 8 Si at 3.46 Å [2 more Si at 3.86 Å]", "Au": "4 Si at 2.64 Å, 4 Au at 3.23 Å and 4 Ba at 3.42 Å", "Si": "1 Si at 2.47 Å, 4 Au at 2.64 Å and 4 Ba at 3.46 Å [1 more Ba at 3.86 Å]"}, "lowest_mixture_of_other_formulas": [{"formula": "BaAu3Si", "space_group": "P4/nmm", "share_of_atoms": 0.578, "formation_energy_eV_per_atom": -0.612, "structure_is_from": "OQMD"}, {"formula": "Ba4Au3Si20", "space_group": "Pm-3n", "share_of_atoms": 0.304, "formation_energy_eV_per_atom": -0.325, "structure_is_from": "the Materials Project"}, {"formula": "Ba2AuSi3", "space_group": "Fddd", "share_of_atoms": 0.118, "formation_energy_eV_per_atom": -0.658, "structure_is_by_analogy": true}], "energy_above_that_mixture_meV_per_atom": 59}, "structure": {"cell": {"a": 4.571, "c": 10.194}, "sites": [["Ba", "2a", 0, 0, 0], ["Au", "4d", 0, 0.5, 0.25], ["Si", "4e", 0, 0, 0.3789]], "relaxed_in": "r²SCAN", "before_relaxation": {"source": "a calculated one, made by putting other elements into a structure from the Materials Project or the Crystallography Open Database and relaxing it with the learned potential PET-OMat", "space_group": "I4/mmm", "cell": {"a": 4.639, "c": 10.15}, "sites": [["Ba", "2a", 0, 0, 0], ["Au", "4d", 0, 0.5, 0.25], ["Si", "4e", 0, 0, 0.3791]]}}, "notes_on_the_results": {"notes": ["Another structure of this formula, one built by analogy with a form of BaAu₂Sn₂, in space group P4/nmm, lies 7 meV per atom above the crystal.", "The relaxed crystal is itself among the listed phases, one built by analogy with a form of BaAu₂Ge₂.", "No lower state came from starting with parallel spins."]}, "run_times": {"relaxation_and_ground_state": ["The learned potential PET-MAD, first guess at the structure, which DFT may not use (5 atoms): 10 s on 4 vCPUs (Intel Xeon).", "Our DFT code, r²SCAN single point, 5 runs (5 atoms): from 6 s (75 k-points, spin-polarised) to 17 s (864 k-points) on 4 vCPUs (Intel Xeon), summing to 57 s.", "Our DFT code, r²SCAN relaxation, 2 runs (5 atoms): 13 s (400 k-points, 5 steps) and 25 s (864 k-points, 4 steps) on 4 vCPUs (Intel Xeon).", "Our DFT code, r²SCAN single point with band energies (5 atoms, 400 k-points, bands at 199 k-points): 24 s on 4 vCPUs (Intel Xeon).", "Our DFT code, r²SCAN single point with density of states (5 atoms, 243 k-points, 1,944-point k-mesh for the density of states): 17 s on 4 vCPUs (Intel Xeon).", "Our DFT code, r²SCAN+SOC single point with density of states (5 atoms, 243 k-points, 1,944-point k-mesh for the density of states): 17 s on 16 vCPUs (Intel Xeon).", "Together these used 14 vCPU-minutes."]}}